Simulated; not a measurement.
{"material": "IrGe on AlGaN₂(0001)", "family": "contacts to nitride semiconductors", "design": {"semiconductor": "AlGaN2", "face": "(0001)", "contact": "IrGe"}, "name": "IrGe on AlGaN₂(0001)", "semiconductor": "AlGaN2", "semiconductor_face": "(0001)", "contact": "IrGe", "contact_structure": "MnP type", "contact_space_group": "Pnma", "spin": "none, so any magnetic order is left out", "terminating_element": null, "segregated_element": null, "method": "Periodic cells of alternating semiconductor and contact, each with two interfaces and its own orientation of the contact, which takes the strain. The learned potential PET-MAD chose each cell's endings and arrangement. Our DFT code then relaxed all but the semiconductor's middle in r²SCAN (PAW, 480 eV). A barrier joins r²SCAN's Fermi level to the bulk's HSE06 band edges through the electrostatic potential in that middle, with spin–orbit coupling in the valence edge. It is the named face's, and the interface energy is the mean of that face's and the opposite one's. The interface energy is against the bulk semiconductor and the strained contact, whose strain energy is the learned potential's, at the chemical potentials given, which are in the middle of any range that is left free, and against the pure element for any added atoms. That with no reservoir has each cell at the potentials that favour it least, of those that the two crystals allow with the difference between the two mixed elements held as given. A relaxation has settled once its forces are under 0.12 eV/Å and the next step promises under 0.03 eV, or once they are under 0.35 eV/Å and two steps have gained under 0.03 eV.", "check_against_measurements": {"summary": "This method failed its comparison with measurements on such contacts. Against published electron barriers of 13 contacts on GaN and AlN, it was 1.16 eV off (root mean square), though studies of n-type and p-type layers differ by more than that among themselves. Within one study, the difference between two contacts was 1.00 eV off, which is worse than the 0.42 eV of predicting none. AlGaN₂, BN, most compounds and interface energies are unchecked. That comparison came before the search was made to favour stoichiometric faces, and a rerun of most of its cases was still worse than predicting none. The calculated gaps of GaN and AlN are 3.15 and 5.61 eV, against a measured 3.43 (Liu et al., MRS Proceedings) and 6.02 (Physical Review B 82, 075208, 2010). So these values are this method's, and aren't known to be a real contact's.", "properties": {}}, "notes": ["across this face the ordered alloy is a stack of pure planes, and each face is tried with only three of its four endings, so which parent compound's layer the contact meets, and a surplus of up to a plane, needn't be a preference", "on this polar face the barrier is rough, as the potential's slope in the semiconductor's middle is followed in a straight line to the face", "every interface is clean and at 0 K; the search lets the outer 3 to 4 Å of each crystal mix, which for a reactive metal can take up most or all of the contact, as that may be only 11 Å thick", "the search is short and can miss the lowest arrangement, and the barriers have no image lowering or band bending", "the k-mesh is shifted to leave out the zone's centre, so states at a band's very edge aren't sampled; a negative barrier means that the Fermi level lies in the band, and its size is rough", "VASP supplied the band edges' small steps from the k-mesh to the true extrema, and the spin–orbit shift", "the two mixed elements' chemical potentials differ as the energies of formation of AlN and GaN do, or as nearly as the contact allows", "in choosing the cells, any more or less N than a stoichiometric face has was priced at whichever end of the semiconductor's range of chemical potentials favours it least", "AlGaN₂ is an ordered crystal, which stands for the alloy with equal parts", "the search could add or remove outer atoms, so the element that meets the contact needn't be the one that usually ends this face"], "electron_barrier_eV": 1.98, "hole_barrier_eV": 2.21, "hse06_band_gap_eV": 4.18, "interface_energy_J_per_m2": 1.73, "interface_energy_with_no_reservoir_J_per_m2": 1.95, "values_are": "means over the cells", "cells_without_a_result": 0, "barrier_standard_error_eV": 0.35, "barrier_standard_error_is": "from these cells' scatter", "chemical_potentials_against_the_elements_eV": {"Al": -2.6, "Ga": -0.65, "N": -0.65, "Ir": -0.33, "Ge": -0.33}, "cells": [{"contact_face": "(010)", "contact_strains_percent": [0.1, -2.2], "area_angstrom2": 34.3, "formula": "Al16Ga20Ge16Ir14N36", "electron_barrier_eV": 1.63, "hole_barrier_eV": 2.56, "interface_energy_J_per_m2": 1.64, "rough_electron_barrier_at_the_opposite_face_eV": 2.44, "k_mesh": [6, 4, 1], "largest_force_eV_per_angstrom": 0.1, "relaxation_settled": true, "thickest_mixed_layer_angstrom": 0.0, "contact_atoms": 30, "contact_atoms_over_3.6_angstrom_from_the_semiconductors": 22, "structure_from_the_learned_potential": {"lattice_angstrom": [[0.0, 5.448, 0.0], [-6.291, 0.0, 0.0], [-0.385, 2.507, 37.791]], "species": ["Ge", "Ir", "Ge", "Ir", "Ir", "Ge", "Ge", "N", "N", "N", "N", "Ga", "Ga", "Ga", "Ga", "N", "N", "N", "N", "Al", "Al", "Al", "Al", "N", "N", "N", "N", "Ga", "Ga", "Ga", "Ga", "N", "N", "N", "N", "Al", "Al", "Al", "Al", "N", "N", "N", "N", "Ga", "Ga", "Ga", "Ga", "N", "N", "N", "N", "Al", "Al", "Al", "Al", "N", "N", "N", "N", "Ga", "Ga", "Ga", "Ga", "N", "N", "N", "N", "Al", "Al", "Al", "Al", "N", "N", "N", "N", "Ga", "Ga", "Ga", "Ga", "Ge", "Ge", "Ir", "Ir", "Ir", "Ge", "Ge", "Ir", "Ir", "Ge", "Ge", "Ge", "Ge", "Ir", "Ir", "Ir", "Ir", "Ge", "Ge", "Ge", "Ge", "Ir", "Ir"], "cartesian_positions_angstrom": [[0.005, 5.097, -14.059], [-1.875, 1.232, -14.082], [-4.262, 2.417, -14.027], [-2.342, 3.981, -13.976], [-5.544, 1.242, -12.394], [-3.399, 0.076, -12.422], [-1.189, 2.729, -12.29], [-3.128, 5.445, -10.534], [-4.781, 2.644, -10.562], [-6.266, 0.064, -10.538], [-1.583, 2.752, -10.456], [-4.761, 4.487, -9.942], [-1.529, 4.605, -9.883], [-3.208, 1.836, -9.872], [-6.289, 1.806, -9.74], [-4.714, 4.526, -7.939], [-1.565, 4.546, -7.918], [-3.145, 1.816, -7.912], [-0.009, 1.818, -7.824], [-3.149, 5.444, -7.341], [-4.712, 2.73, -7.308], [-6.28, 5.434, -7.312], [-1.585, 2.733, -7.308], [-3.147, 5.449, -5.444], [-4.714, 2.727, -5.422], [0.002, -0.007, -5.424], [-1.581, 2.728, -5.423], [-4.714, 4.541, -4.756], [-6.293, 1.817, -4.764], [-1.576, 4.543, -4.758], [-3.147, 1.813, -4.757], [-4.718, 4.54, -2.798], [-6.291, 1.816, -2.798], [-1.573, 4.54, -2.798], [-3.145, 1.816, -2.798], [-3.145, 5.448, -2.226], [-4.718, 2.724, -2.226], [0.0, 0.0, -2.226], [-1.573, 2.724, -2.226], [-3.145, 5.448, -0.334], [-4.718, 2.724, -0.334], [0.0, 0.0, -0.334], [-1.573, 2.724, -0.334], [-4.718, 4.54, 0.334], [-6.291, 1.816, 0.334], [-1.573, 4.54, 0.334], [-3.145, 1.816, 0.334], [-4.718, 4.54, 2.3], [-6.291, 1.816, 2.3], [-1.573, 4.54, 2.3], [-3.145, 1.816, 2.3], [-3.145, 5.448, 2.872], [-4.718, 2.724, 2.872], [0.0, 0.0, 2.872], [-1.573, 2.724, 2.872], [-3.146, 5.446, 4.778], [-4.721, 2.725, 4.766], [-0.002, 0.002, 4.778], [-1.571, 2.726, 4.776], [-4.721, 4.535, 5.422], [-6.287, 1.82, 5.425], [-1.572, 4.54, 5.427], [-3.15, 1.821, 5.414], [-3.15, 1.822, 7.377], [-6.282, 1.822, 7.402], [-4.723, 4.53, 7.398], [-1.571, 4.543, 7.433], [-3.168, 0.021, 7.923], [-6.272, 0.016, 7.939], [-1.58, 2.698, 7.948], [-4.706, 2.716, 7.99], [-3.177, 0.023, 9.82], [-1.59, 2.707, 9.859], [-6.288, 0.029, 9.871], [-4.687, 2.702, 9.901], [-1.598, 4.548, 10.185], [-4.716, 4.523, 10.511], [0.008, 1.853, 10.604], [-3.124, 1.79, 10.737], [-4.576, 4.924, 12.93], [-0.598, 2.1, 12.986], [-2.887, 1.214, 13.187], [-5.911, 3.751, 14.617], [-5.392, 1.04, 14.68], [-1.416, -0.055, 14.638], [-3.614, 2.818, 14.738], [-2.784, 1.067, 16.41], [-2.221, 3.798, 16.464], [-0.453, 2.087, 16.482], [-4.594, 4.861, 16.508], [-1.467, 0.046, 18.283], [-3.581, 2.722, 18.267], [-5.402, 1.074, 18.331], [-5.935, 3.794, 18.251], [-2.773, 1.066, 20.161], [-2.257, 3.79, 20.058], [-0.45, 2.11, 20.115], [-4.579, 4.825, 20.067], [-1.431, -0.022, 21.92], [-3.608, 2.772, 21.908], [-5.381, 1.056, 21.959], [-5.91, 3.78, 21.842]]}, "structure_relaxed_in_r2scan": {"lattice_angstrom": [[0.0, 5.448, 0.0], [-6.291, 0.0, 0.0], [-0.343, 2.571, 37.7]], "species": ["Ge", "Ir", "Ge", "Ir", "Ir", "Ge", "Ge", "N", "N", "N", "N", "Ga", "Ga", "Ga", "Ga", "N", "N", "N", "N", "Al", "Al", "Al", "Al", "N", "N", "N", "N", "Ga", "Ga", "Ga", "Ga", "N", "N", "N", "N", "Al", "Al", "Al", "Al", "N", "N", "N", "N", "Ga", "Ga", "Ga", "Ga", "N", "N", "N", "N", "Al", "Al", "Al", "Al", "N", "N", "N", "N", "Ga", "Ga", "Ga", "Ga", "N", "N", "N", "N", "Al", "Al", "Al", "Al", "N", "N", "N", "N", "Ga", "Ga", "Ga", "Ga", "Ge", "Ge", "Ir", "Ir", "Ir", "Ge", "Ge", "Ir", "Ir", "Ge", "Ge", "Ge", "Ge", "Ir", "Ir", "Ir", "Ir", "Ge", "Ge", "Ge", "Ge", "Ir", "Ir"], "cartesian_positions_angstrom": [[-0.056, 5.008, -14.02], [-1.903, 1.211, -14.056], [-4.281, 2.345, -14.038], [-2.384, 3.954, -13.967], [-5.596, 1.162, -12.415], [-3.413, 0.067, -12.417], [-1.213, 2.703, -12.289], [-3.116, 5.45, -10.524], [-4.773, 2.66, -10.526], [-6.251, 0.067, -10.508], [-1.582, 2.758, -10.444], [-4.746, 4.493, -9.938], [-1.521, 4.611, -9.888], [-3.204, 1.84, -9.874], [-6.286, 1.818, -9.749], [-4.708, 4.536, -7.92], [-1.561, 4.549, -7.906], [-3.144, 1.819, -7.9], [-0.008, 1.824, -7.816], [-3.142, 5.449, -7.34], [-4.711, 2.735, -7.315], [-6.279, 5.441, -7.317], [-1.582, 2.737, -7.311], [-3.143, 5.452, -5.433], [-4.713, 2.73, -5.417], [0.006, -0.003, -5.417], [-1.579, 2.732, -5.414], [-4.712, 4.543, -4.762], [-6.29, 1.819, -4.772], [-1.573, 4.546, -4.763], [-3.146, 1.817, -4.763], [-4.718, 4.54, -2.798], [-6.291, 1.816, -2.798], [-1.573, 4.54, -2.798], [-3.145, 1.816, -2.798], [-3.145, 5.448, -2.226], [-4.718, 2.724, -2.226], [0.0, 0.0, -2.226], [-1.573, 2.724, -2.226], [-3.145, 5.448, -0.334], [-4.718, 2.724, -0.334], [0.0, 0.0, -0.334], [-1.573, 2.724, -0.334], [-4.718, 4.54, 0.334], [-6.291, 1.816, 0.334], [-1.573, 4.54, 0.334], [-3.145, 1.816, 0.334], [-4.718, 4.54, 2.3], [-6.291, 1.816, 2.3], [-1.573, 4.54, 2.3], [-3.145, 1.816, 2.3], [-3.145, 5.448, 2.872], [-4.718, 2.724, 2.872], [0.0, 0.0, 2.872], [-1.573, 2.724, 2.872], [-3.141, 5.446, 4.77], [-4.714, 2.724, 4.762], [0.004, 0.001, 4.771], [-1.565, 2.726, 4.77], [-4.715, 4.534, 5.429], [-6.281, 1.819, 5.432], [-1.567, 4.54, 5.433], [-3.143, 1.819, 5.422], [-3.138, 1.817, 7.374], [-6.271, 1.818, 7.396], [-4.712, 4.53, 7.392], [-1.562, 4.54, 7.409], [-3.155, 0.015, 7.945], [-6.265, 0.01, 7.958], [-1.568, 2.701, 7.964], [-4.693, 2.717, 8.008], [-3.162, 0.018, 9.832], [-1.571, 2.712, 9.857], [-6.274, 0.019, 9.869], [-4.666, 2.704, 9.903], [-1.583, 4.55, 10.244], [-4.706, 4.521, 10.56], [0.031, 1.849, 10.614], [-3.103, 1.792, 10.74], [-4.574, 4.923, 12.976], [-0.561, 2.064, 12.975], [-2.867, 1.237, 13.18], [-5.946, 3.73, 14.639], [-5.378, 1.039, 14.717], [-1.425, -0.043, 14.68], [-3.607, 2.835, 14.743], [-2.821, 1.079, 16.42], [-2.231, 3.816, 16.491], [-0.508, 2.079, 16.485], [-4.595, 4.848, 16.519], [-1.496, 0.066, 18.293], [-3.64, 2.74, 18.254], [-5.426, 1.06, 18.277], [-5.998, 3.786, 18.203], [-2.844, 1.059, 20.134], [-2.281, 3.778, 20.021], [-0.479, 2.12, 20.065], [-4.628, 4.807, 20.037], [-1.437, -0.004, 21.808], [-3.638, 2.799, 21.853], [-5.398, 1.064, 21.899], [-5.965, 3.782, 21.832]]}}, {"contact_face": "(100)", "contact_strains_percent": [1.6, 0.1], "area_angstrom2": 68.5, "formula": "Al32Ga41Ge35Ir30N72", "electron_barrier_eV": 2.33, "hole_barrier_eV": 1.86, "interface_energy_J_per_m2": 1.82, "rough_electron_barrier_at_the_opposite_face_eV": 1.43, "k_mesh": [4, 4, 1], "largest_force_eV_per_angstrom": 0.11, "relaxation_settled": true, "thickest_mixed_layer_angstrom": 0.1, "contact_atoms": 65, "contact_atoms_over_3.6_angstrom_from_the_semiconductors": 46, "structure_from_the_learned_potential": {"lattice_angstrom": [[6.291, 0.0, 0.0], [0.0, 10.896, 0.0], [-0.965, -3.459, 39.178]], "species": ["Ge", "Ge", "Ge", "Ir", "Ir", "Ir", "Ir", "Ge", "Ir", "Ir", "Ga", "Ge", "Ge", "Ge", "Ge", "N", "N", "N", "N", "N", "N", "N", "N", "Ga", "Ga", "Ga", "Ga", "Ga", "Ga", "Ga", "Ga", "N", "N", "N", "N", "N", "N", "N", "N", "Al", "Al", "Al", "Al", "Al", "Al", "Al", "Al", "N", "N", "N", "N", "N", "N", "N", "N", "Ga", "Ga", "Ga", "Ga", "Ga", "Ga", "Ga", "Ga", "N", "N", "N", "N", "N", "N", "N", "N", "Al", "Al", "Al", "Al", "Al", "Al", "Al", "Al", "N", "N", "N", "N", "N", "N", "N", "N", "Ga", "Ga", "Ga", "Ga", "Ga", "Ga", "Ga", "Ga", "N", "N", "N", "N", "N", "N", "N", "N", "Al", "Al", "Al", "Al", "Al", "Al", "Al", "Al", "N", "N", "N", "N", "N", "N", "N", "N", "Ga", "Ga", "Ga", "Ga", "Ga", "Ga", "Ga", "Ga", "N", "N", "N", "N", "N", "N", "N", "N", "Al", "Al", "Al", "Al", "Al", "Al", "Al", "Al", "N", "N", "N", "N", "N", "N", "N", "N", "Ga", "Ga", "Ga", "Ga", "Ga", "Ga", "Ga", "Ga", "Ge", "Ge", "Ge", "Ge", "Ge", "Ir", "Ge", "Ir", "Ir", "Ir", "Ir", "Ir", "Ge", "Ge", "Ge", "Ge", "Ge", "Ge", "Ir", "Ir", "Ir", "Ir", "Ir", "Ir", "Ge", "Ge", "Ge", "Ge", "Ge", "Ge", "Ir", "Ir", "Ir", "Ir", "Ir", "Ir", "Ge", "Ge", "Ge", "Ge", "Ge", "Ge", "Ir", "Ir", "Ir", "Ir", "Ir", "Ir", "Ge", "Ge", "Ge"], "cartesian_positions_angstrom": [[6.25, 10.684, -15.372], [6.338, 3.433, -14.932], [6.038, 7.295, -14.742], [1.128, 5.359, -13.95], [1.181, 1.37, -13.917], [1.319, 9.239, -13.855], [4.584, 1.264, -13.899], [2.845, 10.884, -12.655], [4.928, 8.075, -12.573], [3.362, 5.331, -12.539], [1.687, 3.281, -12.458], [2.381, 7.652, -12.425], [5.894, 10.484, -12.499], [4.402, 3.103, -12.399], [5.756, 5.742, -12.298], [3.065, 0.013, -10.688], [6.226, 10.859, -10.607], [1.709, 8.074, -10.56], [1.538, 2.806, -10.535], [4.694, 2.752, -10.534], [6.26, 5.476, -10.441], [4.758, 8.177, -10.444], [3.202, 5.432, -10.4], [6.286, 1.806, -9.962], [1.544, 9.924, -9.962], [3.084, 1.822, -9.911], [0.067, 7.306, -9.84], [4.642, 9.99, -9.882], [1.581, 4.596, -9.818], [3.24, 7.229, -9.741], [4.73, 4.536, -9.732], [6.283, 1.807, -7.977], [1.562, 9.979, -7.982], [3.133, 1.808, -7.956], [4.692, 10.001, -7.931], [0.023, 7.276, -7.88], [1.572, 4.551, -7.871], [3.168, 7.26, -7.822], [4.73, 4.527, -7.82], [6.283, 0.001, -7.363], [1.558, 2.721, -7.344], [4.717, 2.697, -7.322], [3.122, -0.001, -7.341], [4.738, 8.185, -7.296], [1.586, 8.18, -7.303], [0.011, 5.46, -7.279], [3.147, 5.44, -7.262], [-0.001, -0.0, -5.466], [3.135, 0.001, -5.453], [1.566, 2.717, -5.451], [0.001, 5.453, -5.405], [4.714, 2.708, -5.438], [3.144, 5.445, -5.393], [1.577, 8.183, -5.423], [4.727, 8.183, -5.418], [4.716, 9.999, -4.762], [1.567, 9.995, -4.757], [-0.001, 1.809, -4.761], [4.721, 4.53, -4.751], [3.137, 1.813, -4.76], [1.57, 4.532, -4.749], [0.006, 7.272, -4.747], [3.15, 7.271, -4.75], [4.718, 9.988, -2.798], [1.573, 9.988, -2.798], [0.0, 1.816, -2.798], [4.718, 4.54, -2.798], [3.145, 1.816, -2.798], [1.573, 4.54, -2.798], [0.0, 7.264, -2.798], [3.145, 7.264, -2.798], [0.0, 0.0, -2.226], [3.145, 0.0, -2.226], [1.573, 2.724, -2.226], [0.0, 5.448, -2.226], [4.718, 2.724, -2.226], [3.145, 5.448, -2.226], [1.573, 8.172, -2.226], [4.718, 8.172, -2.226], [0.0, 0.0, -0.334], [3.145, 0.0, -0.334], [1.573, 2.724, -0.334], [0.0, 5.448, -0.334], [4.718, 2.724, -0.334], [3.145, 5.448, -0.334], [1.573, 8.172, -0.334], [4.718, 8.172, -0.334], [4.718, 9.988, 0.334], [1.573, 9.988, 0.334], [0.0, 1.816, 0.334], [4.718, 4.54, 0.334], [3.145, 1.816, 0.334], [1.573, 4.54, 0.334], [0.0, 7.264, 0.334], [3.145, 7.264, 0.334], [4.718, 9.988, 2.3], [1.573, 9.988, 2.3], [0.0, 1.816, 2.3], [4.718, 4.54, 2.3], [3.145, 1.816, 2.3], [1.573, 4.54, 2.3], [0.0, 7.264, 2.3], [3.145, 7.264, 2.3], [0.0, 0.0, 2.872], [3.145, 0.0, 2.872], [1.573, 2.724, 2.872], [0.0, 5.448, 2.872], [4.718, 2.724, 2.872], [3.145, 5.448, 2.872], [1.573, 8.172, 2.872], [4.718, 8.172, 2.872], [0.003, 0.003, 4.768], [3.144, 0.004, 4.779], [1.573, 2.725, 4.773], [-0.0, 5.445, 4.767], [4.718, 2.716, 4.767], [3.148, 5.447, 4.776], [1.566, 8.173, 4.775], [4.71, 8.18, 4.768], [4.725, 9.999, 5.426], [1.57, 9.992, 5.431], [0.001, 1.815, 5.433], [4.723, 4.526, 5.418], [3.145, 1.823, 5.438], [1.571, 4.539, 5.426], [-0.013, 7.262, 5.41], [3.143, 7.268, 5.417], [4.733, 4.512, 7.383], [6.298, 1.813, 7.398], [1.575, 4.548, 7.405], [1.571, 9.981, 7.413], [4.739, 10.007, 7.398], [3.145, 1.828, 7.418], [3.14, 7.269, 7.405], [6.258, 7.262, 7.376], [1.534, 8.152, 7.919], [4.713, 8.202, 7.943], [3.177, 5.432, 7.91], [6.277, 5.452, 7.946], [3.157, 0.002, 7.942], [1.556, 2.727, 7.978], [4.74, 2.706, 7.997], [0.013, 0.023, 8.003], [1.482, 8.089, 9.83], [3.236, 5.443, 9.81], [3.165, 10.894, 9.826], [6.262, 5.461, 9.842], [1.532, 2.761, 9.882], [4.757, 2.669, 9.91], [4.669, 8.243, 9.868], [0.054, 0.033, 9.923], [6.171, 7.242, 10.596], [3.115, 7.262, 10.312], [3.128, 1.818, 10.47], [1.591, 4.598, 10.422], [1.614, 9.942, 10.446], [4.76, 4.486, 10.587], [4.737, 10.063, 10.6], [6.324, 1.823, 10.821], [2.424, 1.803, 12.799], [1.955, 5.372, 12.693], [2.059, 9.199, 12.728], [5.111, 3.885, 13.04], [5.085, 10.692, 13.048], [6.389, 1.831, 13.549], [5.33, 7.236, 13.094], [2.859, 7.245, 14.07], [6.555, 9.06, 14.316], [6.564, 5.467, 14.38], [2.814, 3.739, 14.286], [2.805, -0.05, 14.365], [4.168, 1.844, 15.193], [4.243, 5.493, 15.314], [4.226, 9.034, 15.291], [1.067, 7.276, 15.988], [0.981, -0.004, 15.996], [1.014, 3.629, 15.982], [5.963, 9.066, 17.064], [5.958, 1.83, 16.827], [5.974, 5.457, 17.1], [3.378, 7.27, 16.976], [3.381, -0.021, 17.088], [3.383, 3.652, 17.033], [2.034, 9.089, 18.077], [2.056, 1.818, 18.012], [2.035, 5.441, 18.064], [5.218, 7.257, 18.756], [5.19, 0.03, 18.739], [5.176, 3.612, 18.722], [6.537, 9.118, 19.79], [6.539, 1.833, 19.684], [6.546, 5.389, 19.82], [2.857, 7.253, 19.772], [2.838, 0.075, 19.87], [2.856, 3.599, 19.801], [4.148, 9.119, 20.746], [4.206, 1.823, 20.879], [4.183, 5.424, 20.788], [0.957, 7.227, 21.436], [1.083, 0.175, 21.57], [1.166, 3.541, 21.565], [5.938, 9.191, 22.454], [5.955, 1.923, 22.545], [5.968, 5.273, 22.526], [3.296, 7.3, 22.535], [3.457, -0.044, 22.717], [3.439, 3.664, 22.645], [1.93, 9.106, 23.456], [2.44, 1.825, 23.996], [2.041, 5.479, 23.557]]}, "structure_relaxed_in_r2scan": {"lattice_angstrom": [[6.291, 0.0, 0.0], [0.0, 10.896, 0.0], [-1.114, -3.453, 39.125]], "species": ["Ge", "Ge", "Ge", "Ir", "Ir", "Ir", "Ir", "Ge", "Ir", "Ir", "Ga", "Ge", "Ge", "Ge", "Ge", "N", "N", "N", "N", "N", "N", "N", "N", "Ga", "Ga", "Ga", "Ga", "Ga", "Ga", "Ga", "Ga", "N", "N", "N", "N", "N", "N", "N", "N", "Al", "Al", "Al", "Al", "Al", "Al", "Al", "Al", "N", "N", "N", "N", "N", "N", "N", "N", "Ga", "Ga", "Ga", "Ga", "Ga", "Ga", "Ga", "Ga", "N", "N", "N", "N", "N", "N", "N", "N", "Al", "Al", "Al", "Al", "Al", "Al", "Al", "Al", "N", "N", "N", "N", "N", "N", "N", "N", "Ga", "Ga", "Ga", "Ga", "Ga", "Ga", "Ga", "Ga", "N", "N", "N", "N", "N", "N", "N", "N", "Al", "Al", "Al", "Al", "Al", "Al", "Al", "Al", "N", "N", "N", "N", "N", "N", "N", "N", "Ga", "Ga", "Ga", "Ga", "Ga", "Ga", "Ga", "Ga", "N", "N", "N", "N", "N", "N", "N", "N", "Al", "Al", "Al", "Al", "Al", "Al", "Al", "Al", "N", "N", "N", "N", "N", "N", "N", "N", "Ga", "Ga", "Ga", "Ga", "Ga", "Ga", "Ga", "Ga", "Ge", "Ge", "Ge", "Ge", "Ge", "Ir", "Ge", "Ir", "Ir", "Ir", "Ir", "Ir", "Ge", "Ge", "Ge", "Ge", "Ge", "Ge", "Ir", "Ir", "Ir", "Ir", "Ir", "Ir", "Ge", "Ge", "Ge", "Ge", "Ge", "Ge", "Ir", "Ir", "Ir", "Ir", "Ir", "Ir", "Ge", "Ge", "Ge", "Ge", "Ge", "Ge", "Ir", "Ir", "Ir", "Ir", "Ir", "Ir", "Ge", "Ge", "Ge"], "cartesian_positions_angstrom": [[6.358, 10.71, -15.31], [6.499, 3.414, -14.897], [6.266, 7.359, -14.631], [1.197, 5.384, -13.764], [1.3, 1.381, -13.882], [1.426, 9.326, -13.788], [4.666, 1.324, -13.867], [2.979, 10.892, -12.623], [4.752, 8.062, -12.601], [3.432, 5.263, -12.524], [1.7, 3.272, -12.406], [2.281, 7.556, -12.442], [5.921, 10.492, -12.522], [4.438, 3.103, -12.365], [5.751, 5.79, -12.268], [3.088, 0.02, -10.649], [6.233, 10.858, -10.614], [1.683, 8.053, -10.553], [1.542, 2.809, -10.488], [4.7, 2.746, -10.497], [6.239, 5.487, -10.403], [4.75, 8.184, -10.473], [3.19, 5.426, -10.361], [6.291, 1.797, -9.96], [1.551, 9.915, -10.002], [3.09, 1.824, -9.894], [0.047, 7.313, -9.828], [4.655, 9.99, -9.891], [1.566, 4.607, -9.807], [3.235, 7.229, -9.763], [4.716, 4.534, -9.716], [6.283, 1.803, -7.961], [1.562, 9.975, -7.993], [3.132, 1.809, -7.934], [4.695, 9.996, -7.928], [0.012, 7.282, -7.866], [1.566, 4.555, -7.85], [3.167, 7.264, -7.825], [4.727, 4.524, -7.796], [6.287, -0.004, -7.368], [1.555, 2.723, -7.341], [4.719, 2.695, -7.315], [3.121, -0.005, -7.349], [4.73, 8.187, -7.293], [1.584, 8.183, -7.311], [0.005, 5.462, -7.274], [3.145, 5.444, -7.266], [0.0, -0.003, -5.461], [3.135, -0.001, -5.451], [1.566, 2.719, -5.441], [-0.0, 5.457, -5.394], [4.715, 2.707, -5.425], [3.144, 5.448, -5.389], [1.577, 8.183, -5.421], [4.724, 8.184, -5.41], [4.715, 10.0, -4.763], [1.567, 9.994, -4.759], [0.0, 1.807, -4.761], [4.719, 4.531, -4.752], [3.136, 1.811, -4.762], [1.569, 4.534, -4.75], [0.005, 7.274, -4.748], [3.149, 7.271, -4.752], [4.718, 9.988, -2.798], [1.573, 9.988, -2.798], [0.0, 1.816, -2.798], [4.718, 4.54, -2.798], [3.145, 1.816, -2.798], [1.573, 4.54, -2.798], [0.0, 7.264, -2.798], [3.145, 7.264, -2.798], [0.0, 0.0, -2.226], [3.145, 0.0, -2.226], [1.573, 2.724, -2.226], [0.0, 5.448, -2.226], [4.718, 2.724, -2.226], [3.145, 5.448, -2.226], [1.573, 8.172, -2.226], [4.718, 8.172, -2.226], [0.0, 0.0, -0.334], [3.145, 0.0, -0.334], [1.573, 2.724, -0.334], [0.0, 5.448, -0.334], [4.718, 2.724, -0.334], [3.145, 5.448, -0.334], [1.573, 8.172, -0.334], [4.718, 8.172, -0.334], [4.718, 9.988, 0.334], [1.573, 9.988, 0.334], [0.0, 1.816, 0.334], [4.718, 4.54, 0.334], [3.145, 1.816, 0.334], [1.573, 4.54, 0.334], [0.0, 7.264, 0.334], [3.145, 7.264, 0.334], [4.718, 9.988, 2.3], [1.573, 9.988, 2.3], [0.0, 1.816, 2.3], [4.718, 4.54, 2.3], [3.145, 1.816, 2.3], [1.573, 4.54, 2.3], [0.0, 7.264, 2.3], [3.145, 7.264, 2.3], [0.0, 0.0, 2.872], [3.145, 0.0, 2.872], [1.573, 2.724, 2.872], [0.0, 5.448, 2.872], [4.718, 2.724, 2.872], [3.145, 5.448, 2.872], [1.573, 8.172, 2.872], [4.718, 8.172, 2.872], [0.003, -0.002, 4.759], [3.144, -0.002, 4.769], [1.571, 2.727, 4.761], [-0.0, 5.45, 4.762], [4.718, 2.718, 4.757], [3.148, 5.45, 4.764], [1.566, 8.17, 4.764], [4.712, 8.177, 4.76], [4.724, 9.991, 5.433], [1.568, 9.984, 5.437], [0.0, 1.813, 5.428], [4.721, 4.531, 5.422], [3.143, 1.821, 5.431], [1.573, 4.543, 5.43], [-0.012, 7.266, 5.428], [3.142, 7.269, 5.428], [4.727, 4.518, 7.374], [6.294, 1.809, 7.379], [1.576, 4.551, 7.392], [1.567, 9.972, 7.401], [4.733, 9.993, 7.392], [3.139, 1.823, 7.388], [3.137, 7.27, 7.391], [6.258, 7.267, 7.385], [1.543, 8.146, 7.965], [4.699, 8.19, 7.988], [3.173, 5.447, 7.941], [6.277, 5.452, 7.958], [3.151, -0.001, 7.938], [1.556, 2.728, 7.97], [4.731, 2.706, 7.984], [0.009, 0.014, 8.001], [1.497, 8.091, 9.868], [3.232, 5.46, 9.823], [3.158, 10.897, 9.804], [6.271, 5.459, 9.837], [1.532, 2.756, 9.857], [4.744, 2.667, 9.876], [4.654, 8.225, 9.906], [0.05, 0.022, 9.904], [6.18, 7.238, 10.61], [3.106, 7.252, 10.522], [3.125, 1.816, 10.472], [1.6, 4.589, 10.436], [1.616, 9.947, 10.466], [4.756, 4.488, 10.574], [4.724, 10.058, 10.589], [6.313, 1.823, 10.759], [2.439, 1.792, 12.806], [1.969, 5.269, 12.714], [2.126, 9.303, 12.764], [5.105, 3.884, 12.982], [5.071, 10.718, 13.001], [6.372, 1.842, 13.404], [5.386, 7.237, 13.139], [2.919, 7.236, 13.916], [6.554, 9.158, 14.283], [6.583, 5.385, 14.396], [2.862, 3.669, 14.346], [2.861, 0.014, 14.456], [4.302, 1.853, 15.273], [4.274, 5.483, 15.314], [4.25, 9.03, 15.301], [1.086, 7.272, 15.886], [0.98, 0.006, 16.053], [1.035, 3.625, 16.032], [5.997, 9.001, 17.062], [5.998, 1.847, 16.992], [5.976, 5.499, 17.142], [3.392, 7.258, 16.933], [3.451, 0.044, 17.128], [3.441, 3.62, 17.072], [2.103, 9.112, 18.08], [2.076, 1.836, 18.115], [2.067, 5.418, 18.078], [5.226, 7.242, 18.786], [5.238, 0.073, 18.818], [5.184, 3.623, 18.804], [6.572, 9.106, 19.74], [6.601, 1.893, 19.842], [6.599, 5.385, 19.838], [2.857, 7.239, 19.738], [2.876, 0.152, 19.917], [2.881, 3.572, 19.878], [4.124, 9.122, 20.719], [4.279, 1.857, 21.004], [4.185, 5.427, 20.832], [0.962, 7.218, 21.429], [1.066, 0.156, 21.576], [1.182, 3.598, 21.622], [5.928, 9.172, 22.398], [6.04, 1.947, 22.72], [5.959, 5.301, 22.556], [3.283, 7.342, 22.531], [3.438, -0.137, 22.773], [3.446, 3.718, 22.782], [1.864, 9.079, 23.434], [2.315, 1.796, 23.863], [2.038, 5.533, 23.596]]}}], "notes_on_the_results": {"notes": ["the search could add or remove atoms at the chemical potentials given, as if from a reservoir, and the interface energy includes what that gained; had the two crystals been their only source, with pure elements left over or the alloy's proportions shifted, the same cells would give 1.95 J/m², or less if those elements reacted in turn"]}, "run_times": ["structure search with the learned potential PET-MAD, 2 runs (102 to 210 atoms): 429 to 807 s each on 16 vCPUs (Intel Xeon).", "r²SCAN relaxation in our DFT code, 2 runs (102 to 210 atoms): 122 to 320 s each on 16 vCPUs (AMD EPYC).", "r²SCAN single point in our DFT code (102 atoms): 268 s on 16 vCPUs (AMD EPYC).", "r²SCAN single point in our DFT code (210 atoms): 427 s on 16 vCPUs (AMD EPYC)."]}